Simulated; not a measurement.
{"formula": "Sr4Sb2O", "space_group": "P2_1/m", "property": "orbital make-up of the electronic states", "method": {"name": "r²SCAN+rVV10, with Löwdin's projections of the states", "program": "our DFT code", "known_error": "In our tests on 61 crystals, our DFT code and VASP agreed within 0.05 eV on a centre and 1 point on a share nine times in ten, but another choice of orbitals often changes a share by 10 to 60% of itself, and typically moves a centre by 0.1 eV, or by 0.3 for an early metal's d and 0.7 for a metal's p."}, "notes": ["Our DFT code projects the states on free atoms' orbitals, made orthogonal by Löwdin's method, and our own script averages over energy, so counts and shares are approximate.", "A shell's centre is the mean energy of the middle 80% of its filled states, over all its element's atoms, and its marks are the means around their 10% and 90% points. Its count includes its share of the bonds, so a formally empty shell has one too.", "What a shell has below the lowest energy that is counted, as in the 2s bands of N, O and F, is left out, so its count can be short.", "Energies are from the valence-band top, and states are counted down to −12 eV, or −17 for Sb 5s. A shell may have gaps between its marks, so its centre is a mean and needn't be a level. Weight in a distant band can pull a mark far out, and the centre too.", "The shares of the highest filled and the lowest empty state are means over any states that are degenerate with them. Those within 0.3 eV can differ, since a flatter band nearby can outweigh that state.", "The rest of the states lies in shells that aren't named, such as most elements' outer s, or in no orbital, as between the atoms. At the lowest empty state it is so large that the named shells are a poor description. Most metals' empty p shells aren't projected on, so their neighbours' counts and shares take in part of that weight.", "The empty d shell of Sr is projected on for the shares, and not for the counts.", "The d shell of Sr is wide enough to take in part of the neighbours' states, so its weight in the filled states can be too high.", "These states are calculated without spin–orbit coupling, which would split Sb 5p.", "The remaining notes are on the crystal's structure and ground state.", "Without spin–orbit coupling, a narrow gap in r²SCAN+rVV10 of a compound of Sb, Te, Hg or Tl can be too wide as well as too narrow."], "caution": "The crystal's structure or ground state is in some doubt; see the notes after the results.", "values": {"filled_shells": {"Sb 5s": {"electrons_per_atom": 1.8, "centre_eV": -8.0, "lower_mark_eV": -8.2, "upper_mark_eV": -7.7}, "Sb 5p": {"electrons_per_atom": 4.9, "centre_eV": -1.1, "lower_mark_eV": -1.9, "upper_mark_eV": -0.4}, "O 2p": {"electrons_per_atom": 5.4, "centre_eV": -3.21, "lower_mark_eV": -3.3, "upper_mark_eV": -2.6}}, "shares_within_0.3_eV_of_the_valence_band_top_percent": {"Sb 5p": 75, "Sr 4d": 18, "O 2p": 3, "the rest": 3}, "shares_within_0.3_eV_of_the_conduction_band_bottom_percent": {"Sr 4d": 53, "Sb 5p": 5, "Sb 5s": 3, "O 2p": 2, "the rest": 36}, "shares_of_the_highest_filled_state_percent": {"Sb 5p": 81, "Sr 4d": 12, "O 2p": 5, "the rest": 3}, "shares_of_the_lowest_empty_state_percent": {"Sr 4d": 32, "Sb 5s": 14, "Sb 5p": 2, "O 2p": 1, "the rest": 51}}, "structure": {"cell": {"a": 6.962, "b": 7.236, "c": 9.708, "beta": 110.56}, "sites": [["Sr", "2e", 0.0701, 0.25, 0.3486], ["Sr", "2e", 0.1232, 0.25, 0.9486], ["Sr", "4f", 0.5049, 0.0077, 0.2658], ["Sb", "2e", 0.6951, 0.25, 0.0362], ["Sb", "2e", 0.7979, 0.25, 0.5806], ["O", "2e", 0.28, 0.25, 0.2082]], "relaxed_in": "r²SCAN+rVV10", "starting_structure": "a calculated one from the Alexandria database"}, "ground_state": {"method": "r²SCAN+rVV10", "program": "our DFT code", "energy_above_hull_meV_per_atom": 105, "magnetic_order": "none"}, "notes_on_the_results": {"notes": ["The remaining notes are on the crystal's structure and ground state.", "The crystal lies 105 meV per atom above another structure of this formula, one from the Materials Project in space group I4/mmm."]}, "run_times": {"this_property": ["Our DFT code, r²SCAN+rVV10 single point with density of states, 2 runs (14 atoms, 80 k-points, 432-point k-mesh for the density of states): 58 s to 1.9 min each on 16 vCPUs (Intel Xeon).", "Of these, the runs added for the analysis of the shells (methods run: r²SCAN+rVV10) used 30 vCPU-minutes.", "Of these, the runs added for the analysis of the band edges (methods run: r²SCAN+rVV10) used 15 vCPU-minutes.", "A calculation may also rest on runs that weren't added for it."]}}